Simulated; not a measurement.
{"material": "amorphous InGaZnO₄", "defect": "N in place of O", "method": "These results are calculated by density functional theory, in the hybrid HSE06 unless a key names another functional. The film is modelled by 6 periodic cells, with no surface, which were chosen from 8 for a low energy and a wide gap. First the learned potential PET-MAD-S 1.6 quenched them from the melt at about 60 K/ps, with springs to keep hot anions from pairing. r²SCAN then aged each by keeping whichever of over 100 local disturbances lowered it, and r²SCAN+rVV10 relaxed it to zero stress. Plain r²SCAN then relaxed its atoms once more. Each site is a random O atom of a cell. The film only relaxes about the defect, and isn't melted or annealed with it, so an impurity that was there during growth may be bonded otherwise. Our plane-wave PAW DFT code relaxed each charge at fixed volume and spin, first in r²SCAN (500 eV) from distorted starts and from the neighbouring charges' structures, and then in HSE06 (450 eV) from the best of those, at the k-point (¼, ¼, ¼), with Γ too for the band edges. Spin–orbit coupling and zero-point motion are left out. Charged cells have Kumagai and Oba's correction, and vertical levels that of Gake et al., both in our own code, with the film's dielectric constants from perturbation theory in r²SCAN, at Γ in one to three of its cells.", "known_error": "In our tests, mostly on vacancies, H and main-group guests in oxides and nitrides, a site's thermodynamic level in HSE06 moved by 0.05 eV in VASP at the same structures (root mean square), by 0.2 in a cell four times as large, and by 0.2 with 60% more starts, which moved a mean of six sites by 0.1. Most hardly moved, and a few by 1 eV or more. Those starts moved HSE06's vertical levels by 0.4 eV, and formation energies in both HSE06 and r²SCAN by 0.2, apart from two sites in Si₃N₄. Where we compared them, HSE06's gaps of such cells lay from about 1.5 eV under measured ones (SiO₂ and AlN) to about 1 over (Nb₂O₅), so whether a level near an edge is in a real film's gap isn't settled.", "check_against_measurements": "In HSE06, eleven vertical levels in amorphous oxides were 0.9 eV from measured absorption, photoemission and detrapping energies (root mean square), which misses our bar of 0.6, though an absorption also has the attraction that these leave out. The error in a change was 1.2 eV, against 2.1 for predicting none. HSE06's thermodynamic levels in two silicate glasses failed against redox potentials in melts: under 80% of pairs were in order, and changes were worse than predicting none. A melt compensates each charge and these cells don't, and the errors follow the defect's charge, by about 1 eV for each unit.", "definitions": "A level is the Fermi level at which two relaxed charges are equal in energy, whatever barrier lies between them. A vertical level keeps the atoms of its first charge, and has no attraction between electron and hole. Each method's edges are its own highest filled and lowest empty levels of the same cell with nothing added. They can be tail states, and they and the film's own traps can lie on the miscoordinated atoms that a fast quench leaves. U is the level at which a charge gains an electron less that at which it loses one. It is given only at sites where every carrier is on or beside the defect, so its mean needn't be the difference of the mean levels. A carrier counts as spread if under about half of it lies in a sphere of 15 atoms' volume. So small a cell can't hold a shallow, hydrogen-like state. A state with no unpaired electron is spin-restricted. Each method has its own state of each charge, which is the lowest that it found, except that one with a spread carrier has to be 0.7 eV lower to count, and one with a carrier trapped elsewhere 0.5 eV. Charges that weren't tried can be lower, as the film itself can trap further carriers. A bond is any contact within 0.45 Å of the covalent radii's sum that no third atom bridges at over 80°. Formation energies have the Fermi level at the method's own valence edge, and exchange atoms with N₂ molecules and O₂ molecules. They leave out what the glass itself gained, where undoing the defect shows a gain. An atom's spin or share is that in its Voronoi cell.", "charges_tried": ["+1", "0", "−1"], "site": "4 of 6", "place_angstrom": [1.96, 3.17, 2.44], "bonds_of_the_O_that_was_there_in_r2scan": "Zn at 1.93, Zn at 1.96, In at 2.12, In at 2.33 Å", "the_host_cells_atoms_by_number_of_bonds_in_r2scan": {"Ga": {"4": 9, "5": 5, "6": 1}, "In": {"5": 5, "6": 10}, "O": {"3": 24, "4": 36}, "Zn": {"4": 11, "5": 4}}, "structure_before_relaxing_made_from_the_r2scan_host": {"lattice_angstrom": [[10.903, -0.011, -0.027], [-0.012, 10.698, -0.102], [-0.027, -0.1, 10.955]], "positions_angstrom": {"Ga1": [5.69, 5.49, 4.15], "Ga2": [9.83, 1.01, 4.79], "Ga3": [9.52, 4.23, 11.1], "Ga4": [4.11, -0.54, 3.29], "Ga5": [3.78, 9.61, 0.17], "Ga6": [2.34, 6.7, 9.95], "Ga7": [9.78, 8.36, 5.24], "Ga8": [8.16, 7.44, -0.08], "Ga9": [10.02, 4.22, 5.88], "Ga10": [1.46, 1.82, 6.13], "Ga11": [1.55, 4.39, 7.52], "Ga12": [-0.01, 6.71, 0.47], "Ga13": [7.14, 2.9, 5.71], "Ga14": [5.01, 8.21, 5.47], "Ga15": [5.27, 1.11, 8.09], "In16": [8.59, 1.51, 8.51], "In17": [2.72, 9.09, 8.07], "In18": [6.26, 4.55, 12.26], "In19": [7.21, 10.22, 10.59], "In20": [3.75, 6.66, 1.92], "In21": [1.58, 0.93, 1.96], "In22": [7.14, 10.53, 5.3], "In23": [9.68, 1.56, 0.81], "In24": [7.26, 4.57, 8.95], "In25": [11.16, 9.44, 10.3], "In26": [0.88, 8.36, 2.6], "In27": [9.12, 5.59, 3.28], "In28": [4.13, 5.8, 7.1], "In29": [4.2, 4.17, -1.23], "In30": [3.87, 2.98, 3.33], "O31": [9.85, 7.59, 10.16], "O32": [3.21, 2.49, 10.66], "O33": [10.76, 5.06, 7.33], "O34": [8.02, 0.63, 1.49], "O35": [9.54, 3.87, 1.92], "O36": [7.96, 1.67, 4.49], "O37": [6.08, 3.6, 10.45], "O38": [9.01, 0.54, 6.68], "O39": [3.69, 0.23, 8.37], "O40": [5.23, 7.38, 3.78], "O41": [9.3, 10.7, 9.89], "O42": [10.69, 9.85, 1.39], "O43": [1.63, 2.57, 7.81], "O44": [3.7, 7.79, 6.78], "O45": [4.45, 4.93, 2.85], "O46": [3.91, 9.66, 4.97], "O47": [2.21, 10.51, 0.02], "O48": [7.72, 8.63, 1.25], "O49": [5.56, 3.63, 4.93], "O50": [2.52, 4.99, 6.0], "O51": [9.61, 8.48, 7.1], "O52": [2.04, 9.99, 3.12], "O53": [8.32, 4.37, 5.25], "O54": [5.74, 2.71, 2.07], "O55": [2.07, 6.73, 3.03], "O56": [0.3, 5.04, -0.19], "O57": [-0.04, 4.95, 4.36], "O58": [3.71, 8.11, 9.82], "O59": [3.05, 5.4, 11.16], "O60": [10.59, 1.43, 3.07], "O61": [8.25, 6.23, 7.98], "O62": [0.65, 8.06, 4.85], "O63": [8.11, 5.48, 10.88], "O64": [6.79, 0.59, 8.94], "O65": [1.24, 7.59, 8.7], "O66": [5.65, 6.68, 0.85], "O67": [0.68, 2.01, 0.3], "O68": [3.73, 1.06, 2.41], "O69": [5.79, 6.15, 5.9], "O70": [6.55, 8.85, 6.33], "O71": [7.79, 3.18, 7.49], "O72": [5.41, 5.67, 8.77], "O73": [10.7, 2.55, 5.58], "O74": [2.7, 5.26, 8.66], "O75": [1.02, 10.36, 8.58], "O76": [4.71, 2.93, 8.02], "O77": [8.9, 2.84, 10.13], "O78": [7.13, 5.43, 2.98], "O79": [0.73, 0.15, 5.84], "O80": [7.06, 8.27, 9.62], "O81": [9.15, 9.87, 4.26], "O82": [2.93, 2.13, 5.09], "O83": [6.08, 10.27, 3.39], "O84": [8.66, 7.05, 4.75], "O85": [10.09, 7.01, 2.05], "O86": [5.94, 1.32, 6.31], "O87": [4.17, 8.82, 1.79], "O88": [1.47, 7.77, 0.44], "O89": [5.23, 10.69, 0.02], "Zn90": [7.69, 8.19, 7.76], "Zn91": [10.29, 6.86, 8.16], "Zn92": [1.55, 6.1, 4.72], "Zn93": [0.2, 3.35, 3.21], "Zn94": [1.78, 3.77, 0.58], "Zn95": [10.51, 10.23, 7.29], "Zn96": [5.43, 7.18, 9.97], "Zn97": [4.33, 2.7, 6.2], "Zn98": [8.96, 9.74, 2.29], "Zn99": [1.98, 9.57, 5.04], "Zn100": [7.74, 6.07, 6.13], "Zn101": [6.83, 1.35, 2.84], "Zn102": [2.18, 1.23, 9.48], "Zn103": [4.72, 1.74, 0.7], "Zn104": [6.16, 8.3, 2.34], "N105": [1.96, 3.17, 2.44]}}, "gap_in_hse06_ev": 2.78, "gap_in_r2scan_ev": 1.63, "levels": [{"charges": "+1/0", "above_valence_edge_in_hse06_ev": 1.5, "below_conduction_edge_in_hse06_ev": 1.29, "above_valence_edge_in_r2scan_ev": 0.51}, {"charges": "0/−1", "above_valence_edge_in_hse06_ev": 1.71, "below_conduction_edge_in_hse06_ev": 1.07, "above_valence_edge_in_r2scan_ev": 1.04}], "vertical_levels": [{"from_charge": "0", "to_charge": "+1", "above_valence_edge_in_hse06_ev": 0.26, "below_conduction_edge_in_hse06_ev": 2.53}, {"from_charge": "−1", "to_charge": "0", "above_valence_edge_in_hse06_ev": 0.43, "below_conduction_edge_in_hse06_ev": 2.35}], "u_by_charge_in_hse06_ev": {"0": 0.22}, "states_in_hse06": [{"charge": "+1", "unpaired_electrons": 0, "carriers": "on or beside the defect", "lowest_of_the_charges_tried_at_fermi_levels": "below 1.50 eV", "formation_energy_in_hse06_ev": 3.19, "formation_energy_in_r2scan_ev": 4.12, "correction_included_in_hse06_ev": 0.14, "bonds_of_the_added_N": "O at 1.54, Zn at 1.90, Zn at 1.92, In at 2.26 Å", "new_bonds_between_anions": ["O67–N105 at 1.54 Å"], "other_minima": [{"uncorrected_energy_over_this_in_hse06_ev": 0.22, "unpaired_electrons": 2}], "unpaired_electrons_tried_in_either_method": [0, 2], "starts": {"HSE06": 2, "r²SCAN": 15}, "largest_force_ev_per_angstrom": 0.01, "relaxed_positions_of_atoms_that_moved_over_0.15_angstrom": {"In21": [1.44, 0.47, 2.13], "In23": [9.7, 1.7, 0.99], "In26": [0.8, 8.11, 2.64], "In30": [3.54, 2.94, 3.11], "O32": [3.14, 2.57, 10.55], "O38": [9.12, 0.63, 6.76], "O41": [9.42, 10.79, 10.08], "O42": [10.72, 9.71, 1.48], "O52": [2.11, 9.63, 3.15], "O54": [5.53, 2.66, 2.02], "O55": [2.04, 6.53, 2.99], "O59": [3.23, 5.52, 11.13], "O60": [10.52, 1.3, 3.15], "O67": [0.95, 2.19, 1.06], "O68": [3.54, 0.94, 2.42], "O77": [9.2, 2.78, 10.2], "O78": [7.07, 5.27, 3.0], "O85": [10.03, 6.88, 1.94], "Zn93": [0.09, 3.3, 3.31], "Zn94": [1.96, 4.2, 0.51], "Zn102": [2.35, 1.28, 9.23], "Zn103": [4.49, 1.67, 0.68], "N105": [1.55, 3.19, 2.07]}}, {"charge": "0", "unpaired_electrons": 1, "carriers": "on or beside the defect", "lowest_of_the_charges_tried_at_fermi_levels": "above 1.50 eV and below 1.71 eV", "formation_energy_in_hse06_ev": 4.69, "formation_energy_in_r2scan_ev": 4.62, "bonds_of_the_added_N": "Zn at 1.92, Zn at 1.94, In at 2.12 Å", "atoms_with_most_spin": [{"atom": "N105", "spin": 0.89}], "other_minima": [{"uncorrected_energy_over_this_in_hse06_ev": 0.23, "unpaired_electrons": 1}, {"uncorrected_energy_over_this_in_hse06_ev": 1.76, "unpaired_electrons": 1, "carriers": "some spread over the cell"}], "unpaired_electrons_tried_in_either_method": [1], "starts": {"HSE06": 3, "r²SCAN": 19}, "largest_force_ev_per_angstrom": 0.023, "relaxed_positions_of_atoms_that_moved_over_0.15_angstrom": {"In21": [1.45, 0.72, 1.97], "O67": [0.68, 1.98, 0.47], "O68": [3.57, 1.06, 2.43], "Zn103": [4.58, 1.71, 0.74], "N105": [1.98, 3.53, 2.49]}}, {"charge": "−1", "unpaired_electrons": 0, "lowest_of_the_charges_tried_at_fermi_levels": "above 1.71 eV", "formation_energy_in_hse06_ev": 6.41, "formation_energy_in_r2scan_ev": 5.67, "correction_included_in_hse06_ev": 0.03, "bonds_of_the_added_N": "Zn at 1.89, Zn at 1.90, In at 2.10, In at 2.12 Å", "unpaired_electrons_tried_in_either_method": [0], "starts": {"HSE06": 1, "r²SCAN": 9}, "largest_force_ev_per_angstrom": 0.022, "relaxed_positions_of_atoms_that_moved_over_0.15_angstrom": {"Ga2": [9.7, 0.94, 5.12], "Ga3": [9.52, 4.17, 10.95], "Ga9": [9.93, 4.17, 5.99], "Ga10": [1.16, 1.69, 6.63], "Ga13": [6.95, 2.82, 5.55], "Ga15": [5.19, 1.24, 7.88], "In16": [8.43, 1.63, 8.36], "In18": [6.45, 4.64, 12.2], "In19": [7.32, 10.26, 10.49], "In21": [1.92, 1.09, 1.95], "In23": [9.65, 1.86, 1.93], "In25": [11.01, 10.25, 10.57], "In27": [9.24, 5.43, 3.32], "In30": [4.17, 3.01, 3.01], "O35": [9.19, 3.85, 1.75], "O38": [8.76, 0.36, 6.73], "O41": [9.19, 10.64, 9.48], "O42": [10.65, 9.61, 1.48], "O43": [1.56, 2.66, 8.13], "O45": [4.66, 4.99, 2.63], "O47": [2.35, 10.66, 0.07], "O49": [5.36, 3.57, 4.77], "O54": [6.0, 2.71, 1.91], "O55": [2.21, 6.73, 3.15], "O57": [0.04, 4.74, 4.52], "O60": [10.68, 1.58, 3.67], "O64": [6.59, 0.9, 9.04], "O67": [0.26, 1.6, 0.61], "O68": [4.05, 0.99, 2.56], "O69": [5.78, 6.0, 5.87], "O71": [7.44, 3.17, 7.32], "O73": [10.35, 2.42, 6.27], "O75": [1.01, 10.45, 8.7], "O76": [4.49, 3.0, 7.84], "O77": [8.91, 3.25, 9.56], "O78": [7.21, 5.56, 2.97], "O79": [0.54, 0.04, 6.11], "O82": [2.33, 2.19, 5.32], "O83": [6.12, 10.05, 3.39], "O84": [8.84, 6.9, 4.8], "O85": [10.22, 6.86, 2.14], "O86": [5.82, 1.24, 6.15], "O88": [1.58, 7.66, 0.54], "O89": [5.4, 10.71, 0.14], "Zn93": [1.08, 3.13, 4.01], "Zn94": [1.91, 4.09, 0.82], "Zn95": [10.26, 10.1, 7.65], "Zn97": [3.88, 3.02, 6.02], "Zn98": [8.94, 9.6, 2.34], "Zn99": [1.86, 9.77, 5.02], "Zn101": [6.65, 1.07, 2.69], "Zn102": [2.42, 1.28, 9.45], "Zn103": [5.21, 1.94, 0.25], "N105": [2.16, 3.14, 2.44]}}]}